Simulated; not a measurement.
{"formula": "AuSn4Te2Se", "space_group": "P2/m", "property": "plasma frequency and Fermi velocity", "method": {"name": "r²SCAN+rVV10", "program": "The DFT code and BoltzTraP2 26.3.1", "known_error": "In our tests on 28 metals, its plasma frequencies missed the measured ones by 13% in the median and were mostly too high, most of all in the magnets Fe and FeSn, at 1.7 and 2.6 times the measured."}, "notes": ["BoltzTraP2 interpolated the bands from 1921 irreducible k-points. The sums over the Fermi surface are at 300 K, without spin–orbit coupling. The plasma frequency is Drude's, unscreened. All electrons are taken to have one mean free path λ, which isn't calculated. Correlations that make electrons heavier are left out."], "values": {"plasma_frequency_eV": 5.07, "rms_fermi_velocity_1e5_m_per_s": 8.93, "resistivity_times_mean_free_path_1e-16_ohm_m2": 18.6, "lowest_plasma_frequency_eV": 4.87, "highest_plasma_frequency_eV": 5.35, "resistivity_times_mean_free_path_along_best_axis_1e-16_ohm_m2": 16.7, "resistivity_times_mean_free_path_along_worst_axis_1e-16_ohm_m2": 20.1}, "structure": {"cell": {"a": 7.374, "b": 4.189, "c": 7.46, "beta": 108.6}, "sites": [["Au", "1a", 0, 0, 0], ["Sn", "2m", 0.2225, 0, 0.7539], ["Sn", "2n", 0.2184, 0.5, 0.2318], ["Te", "1e", 0.5, 0.5, 0], ["Te", "1g", 0.5, 0, 0.5], ["Se", "1f", 0, 0.5, 0.5]], "relaxed_in": "r²SCAN+rVV10", "starting_structure": "a calculated one from the Alexandria database"}, "ground_state": {"method": "r²SCAN+rVV10", "program": "dft", "energy_above_hull_meV_per_atom": 52, "magnetic_order": "none"}, "notes_on_the_results": {"notes": ["The plasma frequency is 5.35 eV at 6° from a, 4.96 at 6° from the normal to the ab plane and 4.87 along b, with a root mean square of 5.07. On their own k-mesh, these sums have 0.34 states per eV and atom at the Fermi level.", "The resistivity times λ is 16.7 × 10⁻¹⁶ Ω m² along a, 19.4 normal to the ab plane and 20.1 along b, with a harmonic mean of 18.6."]}, "run_times": {"this_property": ["r²SCAN+rVV10 single point with band energies, 7 runs (8 atoms, 240 k-points): from 7 s (bands at 100 k-points) to 47 s (bands at 1,921 k-points) on 16 vCPUs (AMD EPYC), summing to 2.3 min.", "BoltzTraP2, band interpolation and Boltzmann transport, 4 runs (8 atoms, 4 bands): from 11 s (100 irreducible k-points) to 32 s (1,921 irreducible k-points) on 4 vCPUs (AMD EPYC), summing to 70 s.", "Together these used 42 vCPU-minutes."]}}